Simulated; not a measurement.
{"formula": "C", "crystal": "diamond", "space_group": "Fd-3m", "property": "how much a point defect lowers the lattice thermal conductivity", "of": {"defect": "Si between the atoms", "charge": -1, "unpaired_electrons": 1, "masses_amu": {"Si": 28.1}, "1e20_per_cm3_as_percent_of_the_atoms": 0.056}, "series": ["Defects between the atoms in diamond, at a charge of −1, as scatterers of heat", "Si between the atoms in diamond, at each charge, as a scatterer of heat", "Si between the atoms in different crystals, at a charge of −1, as a scatterer of heat"], "method": {"programs": "VASP 6.6.1 for the forces, phono3py 4.13 for three-phonon scattering and the Boltzmann equation, FourPhonon 1.3 for four-phonon scattering, and our own scripts for the sum over the three lowest branches, isotope scattering (by Tamura's formula), relaxations, force constants and T-matrix", "steps": ["The defect's spin and starting structure were taken from a separate search of ours in VASP, among several structures. ", "It was relaxed in r²SCAN in supercells of 64 and 216 sites, and from r²SCAN's structure in HSE06 and in PBEsol in 64, each at that method's own lattice constants, in a uniform background charge, with its spin held. Since one k-point can distort a defect in the small supercell, r²SCAN relaxed it there with 4 symmetric ones, and the force that one alone then leaves was taken out of the other two methods' relaxations. Its distances and stretching constants are given for the large supercell in r²SCAN, and for the small one in the other two. ", "In each of those, force constants were calculated for the guest and its first neighbours, and for any far-moved or spin-bearing atoms and their neighbours, by moves of ±0.02 Å, with symmetry used for equivalent atoms. In r²SCAN's small supercell that was done for the nearest 21 atoms, out to about the second neighbours, and every method takes the outer ones' part from there. HSE06 and PBEsol take the change from the small supercell to the large one from r²SCAN. Further out, to about 7 Å, the change in the force constants comes from the defect's strain and the pure crystal's third-order constants.", "Each phonon's rate of scattering is the T-matrix's, which holds to all orders for one defect in an endless crystal (after Mingo and others, 2010). It's averaged over the defect's orientations, multiplied by the concentration, and added to the phonon's other rates. A rate that is given for a frequency is a weighted mean over the phonons within about 12% of it, each scaled to it as the fourth power (or within about 20% and as the square, for the pure crystal's). So near a sharp resonance it can be far from the rate at that very frequency. Mass and bonds interfere, so their separate parts don't add up to the whole. A resonance here is a frequency at which one scattering channel's phase shift rises through an odd multiple of π/2, where that channel scatters as strongly as it can. It may be sharp or very broad, and is counted only if the shift goes on by at least 0.1π before it falls back. The shifts are found with the crystal's spectrum smoothed over about 0.2% of its highest frequency, so a resonance that needs a sharper feature of that spectrum, such as a flat band's edge, isn't counted. In 200 tests on coarser grids of frequencies and wavevectors, 96% gave the same result within 3%. In the others the lowest resonance moved by up to 60%, or was found on only one grid.", "The pure crystal was relaxed in each method, at 0 K and with no thermal expansion. HSE06's was relaxed in r²SCAN with the hybrid's change in the forces and stress added, as found in a supercell of 64 atoms.", "Its harmonic force constants come from moving each atom by ±0.02 Å, in r²SCAN in a supercell of 216 atoms. HSE06's and PBEsol's are those, plus the method's own difference from r²SCAN in 64 atoms. Each supercell has one k-point, away from Γ, and a cutoff of 420 eV.", "Its third- and fourth-order constants were fitted to the forces in small, randomly shaken supercells, in r²SCAN and in PBEsol. HSE06 has no fit of its own. It takes r²SCAN's, with the third order multiplied by 1.06, the ratio of the two methods' cubic forces in one shaken supercell.", "The conductivity is the lattice's alone, with three-phonon, four-phonon and natural isotope scattering, and is a mean over directions unless one is named. Relaxation times were summed over a mesh of 29,791 wavevectors, except in the three lowest branches, which our own script summed over 6,000 distinct ones that crowd towards Γ. There the three- and four-phonon rates are interpolated, with the three-phonon ones near Γ calculated on meshes two and four times as fine. For longer waves than were calculated, both are taken to fall as the square of the frequency. What the full solution of the Boltzmann equation adds to the relaxation times' result was taken from a mesh of 9,261 wavevectors, and the tunnelling between branches was added."], "known_error": "This method missed our pass mark against measurements at 300 K. For 11 impurities that give few free carriers, r²SCAN's added thermal resistivity is typically off by a factor of 1.6, either way, where the mark was 1.5. The worst three are off by 2.5 to 3, and the conductivity itself typically by 22%. Of 21 pairs of their samples that differ clearly, 15 are in the right order. A twelfth impurity gave no result. No interstitial is in that check. It's much worse for dopants that give free carriers. For five in Si, 3C-SiC and GaN, the measured added resistivity is typically four times r²SCAN's, and can be far more, probably because the carriers' own scattering is left out. So these values aren't those of a crystal with that many free carriers. The change in the force constants is cut off beyond the nearest atoms, in every method alike. Against r²SCAN's own forces for a frozen sound wave, on ten dopants, that put the bonds' part of the scattering off by about 10% in the middle of the acoustic band, and by a typical factor of 1.5 (2.7 at worst) at the lowest frequencies tested, either way. Against published calculations of 12 defects, r²SCAN's added resistivity is within 40% for nine. For three shallow dopants it's about two to four times smaller than theirs, which we haven't explained."}, "structure": {"host": {"sites_in_r²SCAN": [["C", "8a", 0.125, 0.125, 0.125]], "origin_choice": 2, "starting_structure": "a measured one from the Crystallography Open Database"}, "the_guest's_place_in_r²SCAN_as_fractions_of_the_cell": [0.878, 0.37, 0.37], "nearby_atoms_in_r²SCAN_in_Å_from_the_guest_with_x_along_a_and_y_in_the_plane_of_a_and_b": [["Si", 0.0, 0.0, 0.0], ["C", 0.17, 1.15, 1.15], ["C", 0.98, -1.01, -1.01], ["C", -1.02, -1.0, 1.0], ["C", -1.02, 1.0, -1.0], ["C", 1.39, 0.78, 0.78], ["C", -0.02, -1.79, 1.82], ["C", -0.02, 1.82, -1.79], ["C", 1.81, -1.81, -0.01], ["C", 1.81, -0.01, -1.81], ["C", 0.01, -1.82, -1.82], ["C", -1.83, -1.81, 0.03], ["C", -1.83, 0.03, -1.81], ["C", -1.84, 0.01, 1.84], ["C", -1.84, 1.84, 0.01], ["C", 1.96, -0.04, 1.81], ["C", 1.96, 1.81, -0.04]]}, "notes": {"on all the methods": ["These values are for this defect alone, spread at random, with no clusters or precipitates. The higher concentrations may be far more than the crystal can dissolve.", "A charged defect comes with free carriers or with other defects that balance its charge, and their own scattering is left out, as is any heat that carriers conduct. For a shallow dopant, the free carriers can scatter more than the dopant does.", "Scattering by the defect's spin, or by its hopping between equivalent distortions, is left out.", "Spin–orbit coupling is left out.", "In r²SCAN, the added resistivity at 1e20 per cm³ changes by 1.1% without the finest mesh of wavevectors, by relaxation times, and by 0.84% if the second neighbours' own force constants come from the strain alone.", "In the small supercell, one k-point leaves a force of up to 0.27 eV/Å in r²SCAN on the structure that was relaxed with several. So the defect feels its periodic images strongly there, and the other methods' differences from r²SCAN are less sure.", "The pure crystal's own force constants and scattering rates were calculated once beforehand, in 65 core-hours, which the runs below leave out.", "VASP prints its BRMIX warning once in a charged cell's first, rough run, since that starts from neutral atoms' density. That one is harmless."]}, "run_times": ["r²SCAN relaxation in VASP, 2 runs (65 to 217 atoms): 356 to 1,181 s each on 32 vCPUs (AMD EPYC, Intel Xeon).", "r²SCAN relaxation in VASP (65 atoms): 58 s on 16 vCPUs (AMD EPYC).", "r²SCAN force constants in VASP, 2 runs (65 atoms): 364 to 1,324 s each on 16 vCPUs (AMD EPYC, Intel Xeon).", "the change in the force constants, and the supercell's stability, 8 runs: 1 to 2 s each on 4 vCPUs (AMD EPYC).", "r²SCAN force constants in VASP, 9 runs (217 atoms): 597 to 1,268 s each on 32 vCPUs (AMD EPYC, Intel Xeon).", "the T-matrix, and the Boltzmann equation in phono3py, 3 runs: 310 to 373 s each on 16 vCPUs (AMD EPYC, Intel Xeon).", "the scattering's phase shifts, for any resonances, 3 runs: 97 to 147 s each on 16 vCPUs (AMD EPYC).", "HSE06 relaxation in VASP (65 atoms): 412 s on 16 vCPUs (AMD EPYC).", "HSE06 single point, with the orbitals' phases, in VASP (65 atoms): 114 s on 16 vCPUs (Intel Xeon).", "HSE06 force constants in VASP, 2 runs (65 atoms): 1,063 to 2,908 s each on 16 vCPUs (AMD EPYC).", "PBEsol relaxation in VASP (65 atoms): 47 s on 16 vCPUs (AMD EPYC).", "PBEsol force constants in VASP (65 atoms): 579 s on 16 vCPUs (Intel Xeon)."]}